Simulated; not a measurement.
{"material": "amorphous SiO₂/largely crystalline HfO₂ with an oxide layer of 50% Ac and 50% Ce, at 3.6×10¹⁴ cations/cm²", "family": "thinner and thicker dipole layers between amorphous silica and largely crystalline hafnia", "design": {"dopant": "Ce", "codopant": "Ac", "share": 50, "cations": 4}, "added_cations_1e14_per_cm2": {"Ac": 1.81, "Ce": 1.81}, "method": "Learned potentials made this structure. NEP89 quenched the two films, and PET-MAD relaxed them, and then, with every mass set to 25 u, melted the middle of the stack at 5000 K, held it at 3200 K for 4.5 ps, cooled it to 1400 K in 9 ps and then to 100 K, and relaxed it. r²SCAN at 500 eV (PAW, Γ point, dipole correction) then relaxed it for up to 12 steps, towards 0.12 eV/Å. Atoms tagged 0 stayed where the potentials put them, and those tagged 2 moved as one body. The undoped stacks' and crystalline oxides' values were calculated beforehand in the DFT code, with the same PAW files. A threshold shift is the vacuum step of a blank, which is the same stack with a layer of HfO₂, less this stack's. The blank's layer has as many cations as this one. What HSE06 adds to the blank is taken from a blank with eight. No cell was tested for whether bonds still join the silica to the hafnia.", "check_against_measurements": "At this dose the method failed its check. With La, Al and Y, mean shifts from the blank were 0.165 V off, where predicting no shift gives 0.166, though the three came out in the measured order. From the stack with no layer, which wasn't the check's zero, they were 0.05 V off. The measured values were interpolated or scaled from other doses, and the other elements and quantities are unchecked at this one. No measured shift was compared for Ac. No measured shift was compared for Ce.", "limits": "There is no silicon channel, gate metal or fixed charge, and the layer was put at the interface by hand. The potentials have no explicit long-range electrostatics. PET-MAD's energies favour large dipoles more than r²SCAN's do, so it probably exaggerates differences between layers. The slab's free faces can set its gap. The melt's height is fixed by an assumed volume for each oxide, which the added thickness mostly repeats.", "note": "This is one small glass. Its step scatters from glass to glass by 0.6 to 1.2 V, depending on the layer, so only the mean of many is a prediction. A state's shares are as the DFT code divides it among the atoms, and another division would give other shares.", "zero_of_the_shifts": "The blank only adds HfO₂ to HfO₂, which should shift nothing, yet its vacuum step lies 0.21 ± 0.05 V from that of the stack with no layer, for an unknown cause. So the zero of these shifts is unsure by about that much, and those from the blank were mostly more negative than the measured ones.", "threshold_shift_of_all_cells_V": {"mean": -0.385, "standard_error": 0.079, "cells": 124, "mean_from_the_stack_with_no_layer": -0.179}, "r2SCAN": {"vacuum_step_hafnia_less_silica_eV": -1.162, "slab_gap_eV": 1.387, "highest_filled_state_shares": {"Si": 0.0, "O": 0.95, "Hf": 0.04, "Ce": 0.0, "Ac": 0.0}, "lowest_empty_state_shares": {"Si": 0.0, "O": 0.04, "Hf": 0.0, "Ce": 0.95, "Ac": 0.0}, "threshold_shift_V": -0.07, "largest_force_left_eV_per_angstrom": 0.245, "dopants": {"Ac": {"effective_coordination_number": 5.68, "oxygen_bond_angstrom": 2.546, "share_of_its_oxygens_on_Si": 0.17, "share_of_its_oxygens_on_Hf": 0.92}, "Ce": {"effective_coordination_number": 5.04, "oxygen_bond_angstrom": 2.233, "share_of_its_oxygens_on_Si": 0.42, "share_of_its_oxygens_on_Hf": 0.58}}, "Si_O_Si_bridges": 41, "oxygens_on_one_Si": 14, "O_O_bonds": 0}, "structure_from_the_learned_potentials": {"cell_angstrom": [10.5, 10.5, 28.0], "elements": "Si Si O O Si O Si O Si Si O O O O O O Si O O Si O O Si O O O O O Si O O O O Si O O Si Si O O Si O Si Si O O Si Si O O O O O O Si O O O O O O O Si O O Si O Si Si O O Si O O O Hf Hf O Hf Hf O Hf Hf O O O O O O Hf O O O O O O O O O Hf Hf O O O Hf Hf O O O Hf O O O O Hf O Hf O O Hf Hf O Hf Hf Hf Hf O O O O O Hf O Hf O O O O O Hf O O O Hf O Ce Ac O O O Ce O O Ac O", "tags": "10101111000111100010000110110000000110011110001110101001110001100001000111221222111212212211122122212112111212222121112212112121112222112121112211111111111", "positions_angstrom": [[1.547, 4.816, 13.61], [3.743, 7.962, 6.054], [10.182, 4.994, 16.897], [6.683, 7.696, 7.949], [0.093, 7.674, 14.192], [0.836, 10.279, 9.072], [6.341, 8.39, 11.134], [2.696, 5.61, 9.094], [7.82, 4.75, 7.107], [2.595, 2.684, 7.383], [5.491, 1.182, 6.22], [6.187, 6.897, 10.381], [7.107, 1.556, 13.994], [0.652, 3.941, 12.533], [6.182, 9.622, 10.086], [7.615, 5.301, 8.625], [2.109, 6.927, 8.363], [10.08, 1.79, 8.22], [7.731, 8.316, 11.952], [6.416, 6.373, 8.834], [4.412, 10.348, 8.182], [3.906, 3.559, 7.703], [4.159, 0.345, 6.646], [8.893, 0.16, 12.225], [6.328, 4.099, 13.909], [9.396, 4.462, 6.944], [5.036, 2.534, 12.573], [4.45, 1.042, 10.482], [6.806, 7.455, 6.337], [1.114, 6.364, 7.231], [6.284, 1.548, 8.717], [2.072, 2.208, 8.82], [2.573, 7.153, 5.202], [4.028, 4.717, 8.824], [5.128, 5.672, 8.171], [2.992, 5.248, 12.978], [0.052, 8.844, 9.154], [6.64, 1.864, 7.151], [7.368, 5.939, 6.082], [2.633, 2.537, 11.705], [1.071, 2.412, 12.101], [0.765, 6.197, 14.005], [9.146, 9.133, 11.896], [9.496, 8.738, 6.409], [3.752, 9.564, 5.754], [1.523, 3.654, 6.71], [5.342, 8.198, 13.916], [0.732, 1.396, 9.264], [4.602, 4.36, 10.316], [0.493, 5.216, 5.014], [4.783, 2.269, 15.201], [6.892, 3.44, 6.874], [10.35, 8.432, 12.765], [9.544, 8.254, 7.97], [1.056, 6.641, 5.639], [1.268, 7.802, 9.406], [9.559, 8.916, 10.372], [0.322, 1.905, 10.741], [3.296, 7.754, 7.618], [2.926, 1.389, 6.493], [8.011, 1.134, 6.754], [4.861, 7.279, 17.732], [3.914, 1.587, 11.873], [10.473, 7.84, 5.457], [5.292, 7.533, 5.722], [9.605, 1.288, 6.726], [10.063, 10.273, 6.344], [5.378, 0.36, 9.379], [0.107, 3.94, 6.006], [7.954, 8.522, 5.867], [10.096, 2.412, 5.617], [5.866, 2.536, 14.017], [3.918, 8.719, 14.532], [9.36, 10.382, 15.045], [1.803, 4.027, 21.169], [8.523, 0.525, 22.551], [7.666, 4.11, 19.026], [4.521, 7.531, 20.976], [3.276, 0.528, 22.56], [5.937, 2.277, 21.45], [8.282, 8.713, 19.208], [1.628, 5.338, 17.693], [1.254, 9.574, 17.247], [9.774, 4.03, 20.965], [9.251, 2.967, 15.112], [9.773, 0.528, 20.969], [4.572, 2.281, 22.927], [1.804, 3.825, 14.871], [4.522, 0.531, 20.973], [0.69, 5.778, 21.451], [3.943, 2.468, 17.956], [2.484, 0.567, 15.933], [0.17, 0.827, 17.462], [9.771, 7.529, 20.966], [1.802, 7.53, 21.17], [5.682, 6.604, 13.998], [9.82, 2.28, 22.925], [7.38, 9.278, 22.974], [7.38, 5.773, 22.98], [9.107, 1.308, 13.858], [5.937, 9.278, 21.453], [0.484, 9.244, 19.31], [6.556, 4.359, 17.364], [2.13, 2.278, 22.986], [8.09, 9.053, 15.825], [10.171, 2.956, 16.853], [9.133, 7.445, 14.826], [2.131, 9.278, 22.985], [7.364, 7.394, 16.792], [3.275, 7.528, 22.562], [7.052, 0.527, 21.159], [4.522, 4.035, 20.975], [1.802, 0.528, 21.172], [1.518, 3.245, 17.54], [0.689, 2.277, 21.454], [3.164, 5.619, 19.095], [6.707, 7.422, 18.648], [5.978, 5.622, 19.446], [9.821, 9.274, 22.925], [8.526, 7.524, 22.552], [9.923, 7.436, 18.815], [7.379, 2.275, 22.974], [4.648, 4.293, 18.482], [3.505, 7.708, 18.954], [0.688, 9.277, 21.454], [2.508, 10.04, 14.274], [7.052, 4.028, 21.16], [5.657, 9.082, 19.38], [6.521, 9.05, 14.605], [3.551, 4.701, 16.768], [7.049, 7.526, 21.167], [3.275, 4.027, 22.561], [9.821, 5.775, 22.922], [8.525, 4.025, 22.55], [0.56, 5.81, 19.361], [7.416, 10.428, 17.215], [4.572, 5.778, 22.937], [3.03, 9.576, 18.25], [2.129, 5.778, 22.981], [3.058, 2.834, 16.143], [1.118, 8.703, 15.022], [6.153, 2.638, 19.337], [4.574, 9.28, 22.931], [5.935, 5.775, 21.458], [8.381, 6.052, 18.924], [9.01, 0.151, 18.713], [7.726, 5.403, 15.443], [9.822, 8.736, 17.17], [5.176, 8.407, 12.259], [8.89, 2.676, 18.354], [4.946, 5.147, 12.306], [0.729, 1.379, 13.308], [1.689, 7.43, 17.639], [5.12, 0.459, 17.996], [3.484, 0.376, 12.816]]}, "structure_after_r2SCAN": {"cell_angstrom": [10.5, 10.5, 28.0], "elements": "Si Si O O Si O Si O Si Si O O O O O O Si O O Si O O Si O O O O O Si O O O O Si O O Si Si O O Si O Si Si O O Si Si O O O O O O Si O O O O O O O Si O O Si O Si Si O O Si O O O Hf Hf O Hf Hf O Hf Hf O O O O O O Hf O O O O O O O O O Hf Hf O O O Hf Hf O O O Hf O O O O Hf O Hf O O Hf Hf O Hf Hf Hf Hf O O O O O Hf O Hf O O O O O Hf O O O Hf O Ce Ac O O O Ce O O Ac O", "tags": "10101111000111100010000110110000000110011110001110101001110001100001000111221222111212212211122122212112111212222121112212112121112222112121112211111111111", "positions_angstrom": [[1.3, 4.586, 13.625], [3.743, 7.962, 6.054], [9.934, 4.509, 17.013], [6.683, 7.696, 7.949], [-0.121, 7.469, 14.272], [0.859, 10.243, 8.992], [6.295, 8.404, 11.095], [2.701, 5.612, 9.092], [7.82, 4.75, 7.107], [2.595, 2.684, 7.383], [5.491, 1.182, 6.22], [6.102, 6.922, 10.351], [6.93, 1.443, 14.01], [0.395, 3.661, 12.577], [6.247, 9.638, 10.03], [7.615, 5.301, 8.625], [2.109, 6.927, 8.363], [10.08, 1.79, 8.22], [7.687, 8.212, 11.899], [6.416, 6.373, 8.834], [4.412, 10.348, 8.182], [3.906, 3.559, 7.703], [4.159, 0.345, 6.646], [8.809, 0.048, 12.237], [6.183, 4.016, 14.006], [9.396, 4.462, 6.944], [4.952, 2.442, 12.538], [4.394, 0.937, 10.513], [6.806, 7.455, 6.337], [1.114, 6.364, 7.231], [6.284, 1.548, 8.717], [2.072, 2.208, 8.82], [2.573, 7.153, 5.202], [4.028, 4.717, 8.824], [5.128, 5.672, 8.171], [2.689, 5.052, 12.931], [0.065, 8.824, 9.152], [6.64, 1.864, 7.151], [7.368, 5.939, 6.082], [2.514, 2.407, 11.747], [0.952, 2.183, 12.134], [0.48, 5.951, 14.055], [9.094, 9.022, 11.909], [9.496, 8.738, 6.409], [3.752, 9.564, 5.754], [1.523, 3.654, 6.71], [4.977, 8.193, 13.748], [0.742, 1.349, 9.234], [4.555, 4.288, 10.297], [0.493, 5.216, 5.014], [4.544, 2.207, 15.098], [6.892, 3.44, 6.874], [10.233, 8.308, 12.87], [9.544, 8.254, 7.97], [1.056, 6.641, 5.639], [1.273, 7.782, 9.417], [9.64, 8.887, 10.42], [0.28, 1.705, 10.735], [3.296, 7.754, 7.618], [2.926, 1.389, 6.493], [8.011, 1.134, 6.754], [4.605, 6.548, 17.838], [3.812, 1.455, 11.904], [10.473, 7.84, 5.457], [5.292, 7.533, 5.722], [9.605, 1.288, 6.726], [10.063, 10.273, 6.344], [5.375, 0.357, 9.384], [0.107, 3.94, 6.006], [7.954, 8.522, 5.867], [10.096, 2.412, 5.617], [5.71, 2.455, 14.019], [3.51, 8.61, 14.282], [8.983, 10.078, 15.114], [1.476, 3.523, 21.313], [8.196, 0.022, 22.695], [7.359, 3.568, 19.175], [4.195, 7.027, 21.12], [2.949, 0.024, 22.704], [5.61, 1.773, 21.594], [7.955, 8.266, 19.367], [1.311, 4.945, 17.808], [0.93, 9.082, 17.303], [9.447, 3.526, 21.109], [9.172, 2.588, 15.245], [9.446, 0.025, 21.113], [4.245, 1.777, 23.071], [1.588, 3.54, 14.82], [4.195, 0.028, 21.117], [0.363, 5.274, 21.595], [3.936, 2.41, 17.807], [2.259, 0.451, 15.868], [-0.076, 0.376, 17.57], [9.444, 7.025, 21.11], [1.476, 7.026, 21.314], [5.174, 6.574, 13.585], [9.494, 1.776, 23.069], [7.054, 8.775, 23.118], [7.053, 5.27, 23.124], [8.868, 1.039, 13.956], [5.61, 8.774, 21.597], [0.175, 8.809, 19.456], [6.43, 3.974, 17.43], [1.803, 1.774, 23.13], [7.713, 8.715, 15.906], [10.008, 2.418, 17.027], [8.906, 7.235, 14.881], [1.804, 8.774, 23.129], [7.057, 7.016, 16.831], [2.948, 7.024, 22.706], [6.725, 0.024, 21.303], [4.195, 3.531, 21.119], [1.475, 0.024, 21.316], [1.35, 2.831, 17.589], [0.363, 1.774, 21.598], [2.868, 5.261, 19.186], [6.496, 6.926, 18.721], [5.749, 5.132, 19.579], [9.495, 8.77, 23.069], [8.199, 7.02, 22.696], [9.662, 6.99, 18.977], [7.052, 1.771, 23.118], [4.417, 4.344, 18.144], [3.33, 7.3, 19.087], [0.362, 8.773, 21.598], [2.096, 10.001, 14.181], [6.726, 3.524, 21.304], [5.221, 8.475, 19.444], [6.152, 8.782, 14.676], [3.094, 4.581, 16.659], [6.722, 7.022, 21.311], [2.948, 3.524, 22.705], [9.494, 5.271, 23.066], [8.198, 3.521, 22.694], [0.252, 5.344, 19.512], [7.066, 10.01, 17.388], [4.245, 5.275, 23.081], [2.755, 9.073, 18.233], [1.802, 5.274, 23.125], [2.837, 2.56, 16.086], [0.866, 8.472, 15.178], [6.113, 1.944, 19.502], [4.247, 8.776, 23.075], [5.608, 5.272, 21.602], [8.123, 5.61, 18.948], [8.7, -0.303, 18.853], [7.877, 5.0, 15.621], [9.452, 8.376, 17.317], [5.128, 8.664, 12.174], [8.711, 2.228, 18.508], [4.698, 4.937, 12.355], [0.657, 1.059, 13.305], [1.211, 7.002, 17.757], [4.772, 0.195, 18.324], [3.348, 0.311, 12.905]]}, "run_times": ["melt and quench of 2 cells with the learned potential PET-MAD, 64 runs (155 atoms): 1,849 to 4,348 s each on 4 vCPUs (AMD EPYC, Intel Xeon).", "r²SCAN relaxation, 128 runs (155 atoms): 403 to 8,822 s each on 16 vCPUs (AMD EPYC, Intel Xeon).", "HSE06 single point, 4 runs (155 atoms): 722 to 1,228 s each on 16 vCPUs (AMD EPYC, Intel Xeon)."]}